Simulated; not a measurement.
{"formula": "U4Ni11Ga20", "space_group": "C2/m", "property": "Bader charges", "method": {"name": "r²SCAN, with Bader's analysis of the density", "program": "our DFT code", "known_error": "In our tests on over 100 crystals, our DFT code's and VASP's mean charges of an element differed by 0.01 e in the median, and by about 0.3 e at most, in perchlorates, where our DFT code's match a calculation with all the electrons."}, "notes": ["Sites are numbered by element in the order of the structure's list, and are given only where an element's atoms differ by 0.05 e or more.", "A Bader charge is not an oxidation state: in a salt it's usually smaller, and in an alloy it also counts how the atoms share the space.", "Our own script averages the atoms' charges, and gives any maximum of the density on a bond between two like atoms of a non-metal or metalloid to those atoms.", "Electrons between the atoms, as in an electride, count as an atom's unless the density has a maximum there.", "The values leave out spin–orbit coupling.", "The remaining notes are on the crystal's structure and ground state.", "A partly filled 5f shell has several states in r²SCAN, and a calculation can end in one that is up to 0.1 eV per atom above the lowest, with another gap and another ranking of the magnetic orders. In our tests, r²SCAN's volumes for metals with moments on uranium ran from 4% too small to 7% too large.", "DFT can miss strong correlation in the 5f bands of uranium, so the real states at the Fermi level may be quite different.", "r²SCAN can give a metal moments that are too large, or that the real one lacks, and can choose the wrong order."], "caution": "The crystal's structure or ground state is in some doubt; see the notes after the results.", "structure": {"cell": {"a": 20.748, "b": 4.098, "c": 15.174, "beta": 124.75}, "sites": [["U", "4i", 0.2764, 0, 0.6792], ["U", "4i", 0.3836, 0, 0.1676], ["Ni", "2a", 0, 0, 0], ["Ni", "4i", 0.0051, 0, 0.6913], ["Ni", "4i", 0.1547, 0, 0.3856], ["Ni", "4i", 0.2553, 0, 0.8866], ["Ni", "4i", 0.3705, 0, 0.3984], ["Ni", "4i", 0.4763, 0, 0.8893], ["Ga", "4i", 0.0417, 0, 0.8814], ["Ga", "4i", 0.1008, 0, 0.4947], ["Ga", "4i", 0.1074, 0, 0.1887], ["Ga", "4i", 0.1284, 0, 0.6945], ["Ga", "4i", 0.2038, 0, 0.0032], ["Ga", "4i", 0.2516, 0, 0.2065], ["Ga", "4i", 0.3033, 0, 0.498], ["Ga", "4i", 0.3906, 0, 0.9496], ["Ga", "4i", 0.4357, 0, 0.7049], ["Ga", "4i", 0.4952, 0, 0.4108]], "relaxed_in": "r²SCAN", "starting_structure": "a measured one from the Crystallography Open Database"}, "values": {"mean_charges_e": {"U": 1.37, "Ni": -0.57, "Ga": 0.04}, "charges_of_unlike_sites_e": {"Ni1": -0.29, "Ni2": -0.6, "Ni3": -0.6, "Ni4": -0.67, "Ni5": -0.6, "Ni6": -0.51, "Ga1": -0.03, "Ga2": 0.14, "Ga3": -0.02, "Ga4": 0.02, "Ga5": -0.1, "Ga6": -0.11, "Ga7": -0.03, "Ga8": 0.22, "Ga9": 0.15, "Ga10": 0.15}, "mean_basin_volumes_Å3": {"U": 20.1, "Ni": 13.8, "Ga": 14.9}}, "ground_state": {"method": "r²SCAN", "program": "our DFT code", "energy_above_hull_meV_per_atom": 2, "magnetic_order": "antiferromagnetic"}, "notes_on_the_results": {"notes": ["The remaining notes are on the crystal's structure and ground state.", "The ground state's moments on uranium are the spins alone, without the orbital moments that spin–orbit coupling brings. The real moments on uranium, and their order, may be quite different, and in many such metals they vanish."]}, "run_times": {"this_property": ["Our DFT code, r²SCAN single point with Bader charges (70 atoms, 96 k-points, spin-polarised): 20 min on 32 vCPUs (Intel Xeon)."]}}